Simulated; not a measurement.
{"formula": "Sr2MgN2", "space_group": "Ibam", "property": "surface energy and band edges", "of": {"face": "(0 1 1)", "termination": "N, with Sr at 0.23 Å beneath it as cut"}, "method": {"name": "r²SCAN on a slab", "program": "dft"}, "notes": ["The cut breaks 17.1 Sr–N (2.73 to 2.93 Å) and 5.7 Mg–N (2.16 Å) bonds per nm², for the two new faces together.", "The slab is bare and stoichiometric. A learned potential (PET-OMat) chose its cut and starting positions, from which r²SCAN relaxed it, with its middle held.", "The remaining notes are on the crystal's structure and ground state.", "The gap in r²SCAN is typically 20 to 30% too narrow, by our tests."], "caution": "Some of these results are doubtful; see the notes after them.", "structure": {"cell": {"a": 6.058, "b": 10.223, "c": 5.507}, "sites": [["Sr", "8j", 0.1418, 0.35, 0], ["Mg", "4a", 0, 0, 0.25], ["N", "8j", 0.2138, 0.1029, 0]], "relaxed_in": "r²SCAN", "starting_structure": "a calculated one from the Alexandria database", "slab": {"atoms": 30, "thickness_A": 14.5, "surface_cell": {"a": 6.06, "b": 6.55, "gamma": 117.6}}}, "values": {"surface_energy_J_per_m2": null, "ionisation_energy_eV": null, "electron_affinity_eV": null}, "ground_state": {"method": "r²SCAN", "program": "dft", "energy_above_hull_meV_per_atom": 70, "magnetic_order": "none"}, "notes_on_the_results": {"notes": ["Those differ slightly, which adds to the error of any difference between the runs, and can by itself fail a check.", "More than 3.5 Å below the face, neighbouring atoms move 1.0 Å against each other as the slab relaxes, so it may no longer be a piece of this crystal. So its figures are unreliable, and none is given as a value."], "on_the_method": {"known_error": "None applies, since it gives no value."}}, "run_times": {"this_property": ["The learned potential PET-OMat, first guess at the structure, which DFT may not use (10 atoms): 8 s on 4 vCPUs (AMD EPYC).", "The learned potential PET-OMat, screening and relaxations of candidate slabs, 3 runs (at most 128 atoms): from 66 s (1 face) to 5.2 min (14 faces) on 16 vCPUs (Intel Xeon), summing to 7.5 min.", "r²SCAN relaxation in a fixed cell, 6 runs (cell with vacuum): from 7 s (30 atoms, 9 k-points, 4 steps) to 86 s (30 atoms, 36 k-points, 4 steps) on 16 vCPUs, summing to 3.7 min.", "r²SCAN single point (30 atoms, 81 k-points, cell with vacuum): 36 s on 16 vCPUs (AMD EPYC).", "r²SCAN single point, 6 runs: from 9 s (30 atoms, 9 k-points, cell with vacuum) to 37 s (50 atoms, 25 k-points, cell with vacuum) on 16 vCPUs, summing to 2.2 min.", "r²SCAN single point, 3 runs: from 11 s (10 atoms, 210 k-points) to 26 s (30 atoms, 9 k-points, cell with vacuum) on 4 vCPUs, summing to 51 s.", "r²SCAN single point with band energies, 2 runs (cell with vacuum): 26 s (40 atoms, 30 k-points, bands at 22 k-points) and 48 s (50 atoms, 25 k-points, bands at 20 k-points) on 16 vCPUs (AMD EPYC).", "r²SCAN single point with band energies, 2 runs (10 atoms, bands at 1 k-point): 10 s (48 k-points) and 13 s (5×5×5 k-mesh) on 4 vCPUs (Intel Xeon).", "HSE06 single point with band energies (10 atoms, 5×5×5 k-mesh, bands at 1 k-point): 9 s on 16 vCPUs (AMD EPYC).", "HSE06 single point, 2 runs (30 atoms, 9 k-points, cell with vacuum): 19 to 35 s each on 16 vCPUs (AMD EPYC).", "Together these used 4.5 vCPU-hours.", "These runs were for 3 cuts of its faces together."]}}